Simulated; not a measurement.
{"step": "HCO* → CH* + O*", "face": "tetragonal MoSi₂(112)", "about": "Part of a network of reactions for the thermal atomic layer deposition of MoSi2 on itself. The slab was cut from the crystal at rev-vdW-DF2's lattice (a = 3.215, c = 7.867 Å), and is 8.3 Å thick, with its lowest 57% of atoms held and Si outermost. In rev-vdW-DF2 it had the lowest surface energy of 19 endings of 9 low-index faces that aren't polar, each in its smallest cell, at chemical potentials midway between those of the film's equilibria with its two neighbouring solids. In rev-vdW-DF2's tests of this slab with Cl, CO and an adatom, a finer k-mesh than the energies' moved an energy of adsorption by up to 0.02 eV (1.8%), a wider cell (where the site was the same) by 0.03 eV (2.3%), and more held layers by 0.09 eV (7.4%), where the percentages are of those energies' mean size. Its outer atoms shift off their symmetric places, in patterns that lie within 0.02 eV a cell of one another. The film is taken to be this form of the crystal, though it may grow in another, or be amorphous.", "method": "Plane-wave PAW DFT in our DFT code. rev-vdW-DF2 made the structures and vibrations, from starts that learned potentials proposed, and r²SCAN+rVV10, optB88-vdW and RPBE are single points on those structures. optB88-vdW is close kin to rev-vdW-DF2, so their agreement shows little, and RPBE has no dispersion, so it binds large fragments too weakly. A star marks what is adsorbed. Each fragment is alone in its cell on a clean face, where a film that grows is crowded and rough. Energies are electronic, with no zero-point energy unless they say so. The slab is Mo24Si60, with its lowest 48 atoms held, in a cell of 1.24 nm² by 22.5 Å, with a dipole correction. Its k-mesh is 2×2 shifted for structures and 3×3 for energies, which are extrapolated from a Gaussian smearing of 0.2 eV. Each energy had a search for lower electronic states. rev-vdW-DF2's also tested for a magnet, and the other methods have spin only where it found one. Wavenumbers are with the slab held still, so by the reduced mass the stretch of a bond to one of its atoms is too low, by up to about half where that atom is much the lighter. Reactants and products are each at their lowest found, and apart, from runs that aren't among those timed here. Atoms count as bonded within 1.22 times the sum of their covalent radii plus 0.1 Å, and hollows of different stacking aren't told apart.", "search": "The learned potential PET-MAD began 18 scans and 40 guesses with the bonds half made, and refined the lowest, which it also tried at 24 other places. Another learned potential climbed from 32 copies of the lowest tops. DFT tried 4 of the lowest paths, and a lower one may exist. Moves between sites and conformers are taken to be faster than the step. One calculator jumped between all these structures, which is the likely cause of any warning on its trajectory's energy.", "known_errors": ["Against 15 barriers of small molecules on Ru, Rh, Ir and NiAl, derived from measurements (three are those of functionals that match molecular beams, one of them RPBE), the mean absolute error was 0.41 eV (46% of the mean size) in rev-vdW-DF2, 0.50 (55%) in r²SCAN+rVV10, 0.35 (39%) in optB88-vdW and 0.16 (18%) in RPBE. On average rev-vdW-DF2 put the 7 from the gas 0.56 eV (77%) too low, the 5 splittings on the surface 0.29 eV (31%) too low and the 3 recombinations 0.28 eV (22%) too high. In rev-vdW-DF2, 29 differences between them of over 0.2 eV (0.87 on average) were 58% off, and 86% had the right sign. So rev-vdW-DF2 missed our pass mark (0.2 eV and 25%, with differences under 50% off and 85% right in sign). RPBE met it. Trends between faces are barely tested. No measured case had a halogen, a precursor or a large ligand, or was on Mo or a silicide.", "A random 162 steps were searched again on PET-MAD alone, about three times as hard and from another seed. In rev-vdW-DF2 its top was over 0.1 eV lower (about 14% of a typical barrier) in 24, and that much higher in 11. Only 10 of the lower ones were converged saddles that lead to the products, and those were at most 0.5 eV lower.", "As a test of the program alone, VASP made r²SCAN+rVV10 single points on the same structures for 1099 steps of smaller fragments without spin. Its barriers differed from our DFT code's by a mean 0.004 eV (0.6% of their mean size), and by at most 0.03."], "outcome": "The top is a saddle that was converged on DFT's forces, with a negative curvature along its mode. DFT relaxations from its two sides gave the structures before and after it. Those could stop at 0.05 eV/Å, so either may be a shelf and no true minimum.", "top_above_the_reactants_eV": {"rev-vdW-DF2": 0.86, "r²SCAN+rVV10": 0.94, "optB88-vdW": 0.8, "RPBE": 0.79, "range": "0.15 eV, 18% of their mean size (0.14 eV without RPBE)"}, "reaction_energy_eV": {"rev-vdW-DF2": -1.39, "r²SCAN+rVV10": -1.48, "optB88-vdW": -1.47, "RPBE": -1.24, "range": "0.24 eV, 17% of their mean size (0.09 eV without RPBE)", "signs": "agree"}, "rates": {"about": "By transition-state theory, at kT/h over the highest in free energy of the top and the two sides, with no tunnelling, diffusion or count of equivalent paths. Where two fragments meet, a constant is per site, and is to be multiplied by both coverages. The adsorbate's atoms vibrate harmonically on a rigid slab, with imaginary modes and those under 50 cm⁻¹ raised to that, which understates the entropy of what is loosely bound.", "°C": [200, 300, 400], "forward": {"rev-vdW-DF2_zero_point_change_to_the_top_eV": -0.05, "rev-vdW-DF2_prefactor_over_the_top_at_300_°C_per_s": "1.1e+13", "log10_rate_constant_per_s": {"rev-vdW-DF2": [4.4, 5.9, 7.0], "r²SCAN+rVV10": [3.5, 5.2, 6.4], "optB88-vdW": [5.0, 6.4, 7.5], "RPBE": [5.1, 6.6, 7.6], "range": [1.6, 1.4, 1.2], "range_without_RPBE": [1.5, 1.2, 1.1]}}, "backward": {"rev-vdW-DF2_zero_point_change_to_the_top_eV": -0.03, "rev-vdW-DF2_prefactor_over_the_top_at_300_°C_per_s": "1.5e+13", "log10_rate_constant_per_s": {"rev-vdW-DF2": [-10.5, -6.3, -3.4], "r²SCAN+rVV10": [-12.4, -7.9, -4.7], "optB88-vdW": [-10.8, -6.5, -3.6], "RPBE": [-8.2, -4.4, -1.7], "range": [4.2, 3.5, 3.0], "range_without_RPBE": [1.9, 1.6, 1.3]}}}, "in_rev-vdW-DF2": {"apart": {"HCO*": "C to 1 Mo and 2 Si; O to 1 Si", "CH*": "C to 1 Mo and 2 Si", "O*": "O to 1 Mo and 2 Si"}, "along_the_path": {"before": {"eV_against_the_top_on_the_structures_mesh": -0.84, "parting_C1–O3_Å": 1.42, "bonded": "C to 1 Mo and 2 Si; O to 1 Si"}, "top": {"eV_against_the_top_on_the_structures_mesh": 0.0, "parting_C1–O3_Å": 2.09, "bonded": "C to 1 Mo and 2 Si; O to 1 Si"}, "after": {"eV_against_the_top_on_the_structures_mesh": -1.5, "parting_C1–O3_Å": 2.98, "bonded": "C to 1 Mo and 2 Si; O to 1 Mo and 1 Si"}}, "at_the_top": {"bonds_to_the_slab_Å": {"C1–Si(s)": [1.83, 2.18], "C1–Mo(s)": [2.15], "O3–Si(s)": [1.59]}, "own_bonds_Å": {"C1–H2": 1.09}, "bader_charge_e": -2.27, "bader_charges_e": {"C1": -1.15, "H2": 0.12, "O3": -1.24}, "work_function_eV": {"clean": 4.58, "with_it": 4.94}, "d_band_centre_of_the_bonded_atoms_when_clean_eV": -0.28, "largest_move_of_a_slab_atom_Å": 0.44, "wavenumbers_cm-1": "291i 149 261 464 604 751 781 878 3114", "structure_Å": "C1 0.00 0.00 0.58; H2 -0.35 -0.29 1.57; O3 1.69 0.51 1.70; Mo(s) 0.19 -1.32 -1.11; Si(s) -0.76 1.34 -0.41; Si(s) 2.14 0.17 0.21"}}, "doubts": ["Some of these results are doubtful; see the notes after them."], "notes_on_the_results": {"doubts": ["CH* moves distant atoms of the slab by up to 0.46 Å, so its energy may include a change of the face itself."]}, "run_times": ["a search for a fragment's poses with the learned potential PET-MAD (87 atoms): 168 s on 16 vCPUs (AMD EPYC).", "a search for a step's saddles with the learned potential PET-MAD (87 atoms): 504 s on 16 vCPUs (AMD EPYC).", "rev-vdW-DF2 search for a saddle and its ends in our DFT code, with the learned potential PET-MAD choosing the steps, 2 runs (87 atoms): 450 to 769 s each on 16 vCPUs (AMD EPYC).", "rev-vdW-DF2 relaxation of a slab in our DFT code (84 atoms): 23 s on 16 vCPUs (AMD EPYC).", "rev-vdW-DF2 single point on a slab in our DFT code, with a search for lower electronic states, 3 runs (84 to 87 atoms): 14 to 306 s each on 16 vCPUs (AMD EPYC).", "r²SCAN+rVV10 single point on a slab in our DFT code, with a search for lower electronic states, 2 runs (84 to 87 atoms): 67 to 117 s each on 16 vCPUs (AMD EPYC).", "optB88-vdW single point on a slab in our DFT code, with a search for lower electronic states, 2 runs (84 to 87 atoms): 36 to 52 s each on 16 vCPUs (AMD EPYC).", "RPBE single point on a slab in our DFT code, with a search for lower electronic states, 2 runs (84 to 87 atoms): 15 to 34 s each on 16 vCPUs (AMD EPYC).", "searches for saddles and their ends with a learned potential, and not DFT (87 atoms): 20 s on one shared H100.", "rev-vdW-DF2 force constants of an adsorbate by finite differences in our DFT code (87 atoms): 373 s on 16 vCPUs (AMD EPYC)."]}